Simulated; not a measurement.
{"step": "Ta(N(CH3)2)3(NH2)* → Ta(N(CH3)2)3(NH)* + H*", "face": "ε-TaN(10-11)", "about": "Part of a network of reactions for the thermal atomic layer deposition of TaN on itself. The slab was cut from the crystal at rev-vdW-DF2's lattice (a = 5.210, c = 2.913 Å), and is 9.2 Å thick, with its lowest 58% of atoms held and N outermost. In rev-vdW-DF2 it had the lowest surface energy of 12 endings with the film's own formula, of 4 low-index faces that aren't polar, each in its smallest cell. In rev-vdW-DF2's tests of this slab with Cl, CO and an adatom, a finer k-mesh than the energies' moved an energy of adsorption by up to 0.02 eV (0.7%), a wider cell (where the site was the same) by 0.006 eV (0.3%), and more held layers by 0.03 eV (1.1%), where the percentages are of those energies' mean size. Vibrations are taken on a rigid slab, so by the reduced mass the stretch of a bond to one of its N, other than H's, can be a quarter or more too low. The film is taken to be this form of the crystal, though it may grow in another, or be amorphous.", "method": "Plane-wave PAW DFT in our DFT code. rev-vdW-DF2 made the structures and vibrations, from starts that learned potentials proposed, and r²SCAN+rVV10, optB88-vdW and RPBE are single points on those structures. optB88-vdW is close kin to rev-vdW-DF2, so their agreement shows little, and RPBE has no dispersion, so it binds large fragments too weakly. A star marks what is adsorbed. Each fragment is alone in its cell on a clean face, where a film that grows is crowded and rough. Energies are electronic, with no zero-point energy unless they say so. The slab is Ta84N84, with its lowest 98 atoms held, in a cell of 1.96 nm² by 27.5 Å, with a dipole correction. Its k-mesh is 2×2 shifted for structures and 2×2 shifted for energies, which are extrapolated from a Gaussian smearing of 0.2 eV. Each energy had a search for lower electronic states. rev-vdW-DF2's also tested for a magnet, and the other methods have spin only where it found one. Wavenumbers are with the slab held still, so by the reduced mass the stretch of a bond to one of its atoms is too low, by up to about half where that atom is much the lighter. Reactants and products are each at their lowest found, and apart, from runs that aren't among those timed here. Atoms count as bonded within 1.22 times the sum of their covalent radii plus 0.1 Å, and hollows of different stacking aren't told apart.", "search": "The learned potential PET-MAD began 18 scans and 40 guesses with the bonds half made, and refined the lowest, which it also tried at 24 other places. Another learned potential climbed from 32 copies of the lowest tops. DFT tried 1 of the lowest paths, and a lower one may exist. Moves between sites and conformers are taken to be faster than the step. One calculator jumped between all these structures, which is the likely cause of any warning on its trajectory's energy.", "known_errors": ["Against 15 barriers of small molecules on Ru, Rh, Ir and NiAl, derived from measurements (three are those of functionals that match molecular beams, one of them RPBE), the mean absolute error was 0.41 eV (46% of the mean size) in rev-vdW-DF2, 0.50 (55%) in r²SCAN+rVV10, 0.35 (39%) in optB88-vdW and 0.16 (18%) in RPBE. On average rev-vdW-DF2 put the 7 from the gas 0.56 eV (77%) too low, the 5 splittings on the surface 0.29 eV (31%) too low and the 3 recombinations 0.28 eV (22%) too high. In rev-vdW-DF2, 29 differences between them of over 0.2 eV (0.87 on average) were 58% off, and 86% had the right sign. So rev-vdW-DF2 missed our pass mark (0.2 eV and 25%, with differences under 50% off and 85% right in sign). RPBE met it. Trends between faces are barely tested. No measured case had a halogen, a precursor or a large ligand, or was on Mo or a silicide.", "In all 26 whole reactions that were checked against tabulated enthalpies (of metal halides, carbonyls and RuO₄), all four methods put the way from the gaseous precursor to the film too far uphill, by a mean 1.6 to 1.9 eV a molecule (47% to 57% of the mean size). Their spread doesn't show this error, and how it's shared among the steps is unknown.", "A random 162 steps were searched again on PET-MAD alone, about three times as hard and from another seed. In rev-vdW-DF2 its top was over 0.1 eV lower (about 14% of a typical barrier) in 24, and that much higher in 11. Only 10 of the lower ones were converged saddles that lead to the products, and those were at most 0.5 eV lower.", "As a test of the program alone, VASP made r²SCAN+rVV10 single points on the same structures for 1099 steps of smaller fragments without spin. Its barriers differed from our DFT code's by a mean 0.004 eV (0.6% of their mean size), and by at most 0.03."], "outcome": "The top is a saddle that was converged on DFT's forces, with a negative curvature along its mode. DFT relaxations from its two sides gave the structures before and after it. Those could stop at 0.05 eV/Å, so either may be a shelf and no true minimum.", "top_above_the_reactants_eV": {"rev-vdW-DF2": 0.85, "r²SCAN+rVV10": 0.87, "optB88-vdW": 0.89, "RPBE": 0.84, "range": "0.05 eV, 6% of their mean size (0.04 eV without RPBE)"}, "reaction_energy_eV": {"rev-vdW-DF2": -1.25, "r²SCAN+rVV10": -1.3, "optB88-vdW": -1.28, "RPBE": -1.38, "range": "0.13 eV, 10% of their mean size (0.05 eV without RPBE)", "signs": "agree"}, "rates": {"about": "By transition-state theory, at kT/h over the highest in free energy of the top and the two sides, with no tunnelling, diffusion or count of equivalent paths. Where two fragments meet, a constant is per site, and is to be multiplied by both coverages. The adsorbate's atoms vibrate harmonically on a rigid slab, with imaginary modes and those under 50 cm⁻¹ raised to that, which understates the entropy of what is loosely bound.", "°C": [200, 300, 400], "forward": {"rev-vdW-DF2_zero_point_change_to_the_top_eV": -0.18, "rev-vdW-DF2_prefactor_over_the_top_at_300_°C_per_s": "1.2e+13", "log10_rate_constant_per_s": {"rev-vdW-DF2": [5.8, 7.2, 8.1], "r²SCAN+rVV10": [5.6, 7.0, 7.9], "optB88-vdW": [5.4, 6.8, 7.8], "RPBE": [5.9, 7.2, 8.1], "range": [0.5, 0.4, 0.3], "range_without_RPBE": [0.4, 0.4, 0.3]}}, "backward": {"rev-vdW-DF2_zero_point_change_to_the_top_eV": 0.01, "rev-vdW-DF2_prefactor_over_the_top_at_300_°C_per_s": "2.8e+12", "log10_rate_constant_per_s": {"rev-vdW-DF2": [-10.1, -6.1, -3.3], "r²SCAN+rVV10": [-10.8, -6.7, -3.9], "optB88-vdW": [-10.8, -6.7, -3.8], "RPBE": [-11.4, -7.2, -4.2], "range": [1.3, 1.1, 0.9], "range_without_RPBE": [0.7, 0.6, 0.6]}}}, "in_rev-vdW-DF2": {"apart": {"Ta(N(CH3)2)3(NH2)*": "Ta to 1 N and 4 Ta; N to 1 Ta (×3)", "Ta(N(CH3)2)3(NH)*": "Ta to 1 N and 4 Ta; N to 1 Ta; N to 2 Ta", "H*": "H to 2 Ta"}, "along_the_path": {"before": {"eV_against_the_top_on_the_structures_mesh": -0.85, "parting_N29–H30_Å": 1.02, "bonded": "Ta to 1 N and 4 Ta; N to 1 Ta (×3)"}, "top": {"eV_against_the_top_on_the_structures_mesh": 0.0, "parting_N29–H30_Å": 1.34, "bonded": "Ta to 1 N and 4 Ta; N to 1 Ta (×3); H to 1 N and 1 Ta"}, "after": {"eV_against_the_top_on_the_structures_mesh": -0.94, "parting_N29–H30_Å": 2.48, "bonded": "Ta to 1 N and 4 Ta; N to 1 Ta (×3); H to 1 N"}}, "at_the_top": {"bonds_to_the_slab_Å": {"Ta1–N(s)": [2.42], "Ta1–Ta(s)": [2.9, 3.07, 3.15, 3.29], "N6–Ta(s)": [2.19], "N15–Ta(s)": [2.19], "N29–Ta(s)": [2.21], "H30–N(s)": [1.27], "H30–Ta(s)": [2.16]}, "own_bonds_Å": {"Ta1–N6": 2.31, "C2–N6": 1.48, "N6–C7": 1.49, "Ta1–N15": 2.34, "C11–N15": 1.49, "N15–C16": 1.49, "Ta1–N24": 1.99, "C20–N24": 1.45, "N24–C25": 1.45, "Ta1–N29": 2.02, "N29–H30": 1.34}, "bader_charge_e": -0.3, "bader_charges_e": {"Ta1": 1.78, "C2": 0.3, "N6": -1.17, "C7": 0.29, "C11": 0.3, "N15": -1.17, "C16": 0.31, "C20": 0.33, "N24": -1.12, "C25": 0.34, "N29": -1.35}, "work_function_eV": {"clean": 4.27, "with_it": 3.56}, "d_band_centre_of_the_bonded_atoms_when_clean_eV": 0.9, "largest_move_of_a_slab_atom_Å": 0.16, "wavenumbers_cm-1": "1483i 65 70 84 95 102 129 132 135 175 184 191 207 216 236 258 266 269 285 288 291 304 314 328 347 368 380 415 434 441 495 502 527 535 628 772 881 893 934 992 1008 1038 1051 1072 1073 1081 1090 1109 1125 1126 1150 1188 1189 1238 1320 1377 1381 1382 1390 1401 1404 1406 1414 1419 1424 1428 1429 1433 1438 1443 1445 1458 1460 1464 2863 2869 2871 2899 2900 2903 2917 2922 2933 2937 2947 2947 2971 2973 3030 3050 3054 3072 3357", "structure_Å": "Ta1 0.00 0.00 1.41; C2 0.56 -3.16 2.24; H3 1.31 -3.97 2.33; H4 0.16 -2.96 3.25; H5 -0.22 -3.55 1.59; N6 1.20 -1.95 1.68; C7 2.45 -1.75 2.47; H8 2.21 -1.66 3.54; H9 2.98 -0.85 2.15; H10 3.12 -2.62 2.34; C11 -3.05 0.97 2.34; H12 -2.84 0.51 3.32; H13 -3.57 0.24 1.71; H14 -3.73 1.82 2.50; N15 -1.80 1.46 1.71; C16 -1.38 2.63 2.54; H17 -1.29 2.32 3.59; H18 -0.42 3.03 2.20; H19 -2.13 3.43 2.47; C20 0.60 0.50 4.22; H21 1.43 0.01 4.78; H22 -0.24 -0.21 4.19; H23 0.27 1.37 4.81; N24 1.02 0.88 2.88; C25 2.14 1.80 2.88; H26 1.88 2.74 3.40; H27 3.02 1.36 3.40; H28 2.43 2.04 1.85; N29 -1.56 -1.29 1.39; H30 -2.84 -1.42 1.01; H31 -1.45 -2.22 1.80; Ta(s) 0.69 0.92 -1.25; Ta(s) -1.67 -1.48 -0.81; Ta(s) 1.59 -1.84 -0.47; Ta(s) -1.95 1.90 -0.43; N(s) 2.03 0.11 0.11; N(s) -3.62 -1.83 0.09"}}, "notes": ["Whatever has over nine atoms other than H is in a wider cell than the rest. Each energy is taken against its own cell's clean slab."], "run_times": ["a search for a fragment's poses with the learned potential PET-MAD (199 atoms): 2,743 s on 16 vCPUs (Intel Xeon).", "a search for a step's saddles with the learned potential PET-MAD (199 atoms): 1,460 s on 16 vCPUs (Intel Xeon).", "rev-vdW-DF2 search for a saddle and its ends in our DFT code, with the learned potential PET-MAD choosing the steps (199 atoms): 2,786 s on 16 vCPUs (AMD EPYC).", "rev-vdW-DF2 relaxation of a slab in our DFT code (168 atoms): 202 s on 16 vCPUs (Intel Xeon).", "a run of our DFT code that needed more memory, 2 runs (168 to 199 atoms): 308 to 312 s each on 16 vCPUs (AMD EPYC, Intel Xeon).", "rev-vdW-DF2 single point on a slab in our DFT code, with a search for lower electronic states, 2 runs (168 to 199 atoms): 636 to 890 s each on 32 vCPUs (AMD EPYC, Intel Xeon).", "r²SCAN+rVV10 single point on a slab in our DFT code, with a search for lower electronic states, 2 runs (168 to 199 atoms): 1,000 to 1,796 s each on 16 vCPUs (Intel Xeon).", "optB88-vdW single point on a slab in our DFT code, with a search for lower electronic states, 2 runs (168 to 199 atoms): 388 to 496 s each on 16 vCPUs (Intel Xeon).", "RPBE single point on a slab in our DFT code, with a search for lower electronic states, 2 runs (168 to 199 atoms): 232 to 431 s each on 16 vCPUs (AMD EPYC, Intel Xeon).", "rev-vdW-DF2 single point on a slab in our DFT code, with a search for lower electronic states (168 atoms): 192 s on 16 vCPUs (AMD EPYC).", "searches for saddles and their ends with a learned potential, and not DFT (199 atoms): 31 s on one shared H100.", "rev-vdW-DF2 force constants of an adsorbate by finite differences in our DFT code, 6 runs (199 atoms): 2,723 to 6,040 s each on 16 vCPUs (AMD EPYC, Intel Xeon)."]}